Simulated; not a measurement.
{"formula": "C26H32N10NiS2", "space_group": "P-1", "property": "relaxed structure and formation energy", "method": {"name": "r²SCAN+rVV10", "program": "dft", "known_error": "On molecular and organic crystals with hydrogen in our tests, none with a Hubbard U, it put 14 formation energies 0.1 eV per atom below their measured enthalpies, and made volumes 5% too small, on average. Its competing phases and elements may have used any of our builds. Put on one zero, their energies agreed within 0.13 meV per atom in nine of ten, but about one magnetic run in fifty ended in another state."}, "notes": ["The hull is built from a list of measured and predicted phases of these elements, in the same method. Most of those were relaxed by a learned potential and then loosely by DFT, which in a few left the potential's cell as it was.", "In our tests the cohesive energies of 22 transition metals missed by 0.4 eV per atom on average, and a compound carries its elements' errors in proportion.", "The formation energy leaves out zero-point energy, which matters with so much hydrogen.", "The cohesive energy is relative to free atoms, and not to free molecules.", "An organic compound can lie far above the hull and still keep, since its bonds change only over high barriers.", "The groups are judged by their atoms' distances, and leave out bonds to metals.", "A label such as C1 counts that element's sites, in the structure's order.", "The formation energy is relative to ferromagnetic fcc Ni, graphite, N₂ molecules, H₂ molecules and orthorhombic S₈.", "Our list of phases has no other structure of this formula, so none was compared.", "Without a U, the gap in r²SCAN+rVV10 of a compound with moments on an open d shell can be several times too narrow.", "r²SCAN+rVV10 can choose the wrong magnetic order, or give one to a crystal that really has none."], "caution": "Some of these results are doubtful; see the notes after them.", "structure": {"cell": {"a": 8.449, "b": 9.304, "c": 10.256, "alpha": 70.46, "beta": 67.9, "gamma": 87.84}, "sites": [["Ni", "1a", 0, 0, 0], ["C", "2i", 0.0742, 0.2716, 0.0995], ["C", "2i", 0.1108, 0.2838, 0.7081], ["C", "2i", 0.1263, 0.0751, 0.6581], ["C", "2i", 0.1969, 0.1918, 0.5236], ["C", "2i", 0.2506, 0.478, 0.448], ["C", "2i", 0.2611, 0.8613, 0.4173], ["C", "2i", 0.3137, 0.8055, 0.9361], ["C", "2i", 0.2982, 0.9365, 0.2536], ["C", "2i", 0.3729, 0.8526, 0.4817], ["C", "2i", 0.3842, 0.0464, 0.876], ["C", "2i", 0.4366, 0.4851, 0.352], ["C", "2i", 0.4989, 0.5312, 0.2032], ["C", "2i", 0.4893, 0.8282, 0.8692], ["N", "2i", 0.0708, 0.1864, 0.0377], ["N", "2i", 0.0726, 0.1337, 0.7722], ["N", "2i", 0.1856, 0.3239, 0.5569], ["N", "2i", 0.2501, 0.9427, 0.9399], ["N", "2i", 0.4684, 0.0181, 0.1679], ["H", "2i", 0.0898, 0.3654, 0.7657], ["H", "2i", 0.112, 0.954, 0.68], ["H", "2i", 0.1291, 0.811, 0.4853], ["H", "2i", 0.1749, 0.5121, 0.3783], ["H", "2i", 0.2307, 0.5546, 0.5124], ["H", "2i", 0.2533, 0.1939, 0.4097], ["H", "2i", 0.2054, 0.0179, 0.2357], ["H", "2i", 0.2301, 0.7008, 0.9812], ["H", "2i", 0.2841, 0.8515, 0.2052], ["H", "2i", 0.3341, 0.7959, 0.6018], ["H", "2i", 0.3796, 0.1671, 0.8593], ["H", "2i", 0.4152, 0.566, 0.1421], ["H", "2i", 0.3652, 0.4648, 0.8622], ["H", "2i", 0.4135, 0.2491, 0.1521], ["H", "2i", 0.5053, 0.9025, 0.4188], ["H", "2i", 0.5212, 0.4467, 0.412], ["S", "2i", 0.0804, 0.3858, 0.1881]], "relaxed_in": "r²SCAN+rVV10", "before_relaxation": {"source": "a measured one from the Crystallography Open Database", "space_group": "P-1", "cell": {"a": 8.839, "b": 9.539, "c": 10.515, "alpha": 70.22, "beta": 65.29, "gamma": 86.66}, "sites": [["Ni", "1a", 0, 0, 0], ["C", "2i", 0.0761, 0.2633, 0.0999], ["C", "2i", 0.1092, 0.2872, 0.715], ["C", "2i", 0.1198, 0.0922, 0.6574], ["C", "2i", 0.1815, 0.2078, 0.5287], ["C", "2i", 0.2349, 0.4859, 0.4605], ["C", "2i", 0.268, 0.8719, 0.4132], ["C", "2i", 0.3071, 0.8078, 0.9317], ["C", "2i", 0.3112, 0.9498, 0.2513], ["C", "2i", 0.3662, 0.8572, 0.478], ["C", "2i", 0.3775, 0.0383, 0.8765], ["C", "2i", 0.4149, 0.4972, 0.3572], ["C", "2i", 0.4755, 0.541, 0.2157], ["C", "2i", 0.4764, 0.8268, 0.8675], ["N", "2i", 0.0635, 0.1793, 0.0471], ["N", "2i", 0.0739, 0.1412, 0.775], ["N", "2i", 0.1752, 0.3329, 0.5651], ["N", "2i", 0.2458, 0.9421, 0.9373], ["N", "2i", 0.48, 0.0268, 0.1668], ["H", "2i", 0.0909, 0.3508, 0.7692], ["H", "2i", 0.1095, 0.9927, 0.6655], ["H", "2i", 0.1582, 0.8295, 0.4737], ["H", "2i", 0.1692, 0.5165, 0.403], ["H", "2i", 0.2199, 0.553, 0.5156], ["H", "2i", 0.221, 0.2037, 0.4332], ["H", "2i", 0.2314, 0.0221, 0.2412], ["H", "2i", 0.2426, 0.7179, 0.9665], ["H", "2i", 0.301, 0.8769, 0.2089], ["H", "2i", 0.3263, 0.8063, 0.5802], ["H", "2i", 0.3729, 0.1394, 0.8649], ["H", "2i", 0.4052, 0.5696, 0.1676], ["H", "2i", 0.4099, 0.4556, 0.8399], ["H", "2i", 0.4514, 0.2463, 0.1497], ["H", "2i", 0.4773, 0.8975, 0.4226], ["H", "2i", 0.49, 0.4697, 0.4004], ["S", "2i", 0.0973, 0.3782, 0.1775]]}}, "values": {"formation_energy_eV_per_atom": -0.011, "energy_above_hull_meV_per_atom": 226, "cohesive_energy_eV_per_atom": 4.72, "band_gap_eV": 3.25, "gap_is_direct": false, "least_direct_gap_eV": 3.48, "density_g_per_cm3": 1.44, "volume_Å3_per_atom": 9.86, "magnetic_order": "ferromagnetic", "kind_of_order_is_decided_in_this_method": false, "net_moment_μB_per_formula_unit": 2.0, "covalent_groups_of_non_metals_per_formula_unit": {"CNS": 2, "C6H8N2": 4}, "dimensions_of_bonding": 0, "is_polar": false, "nearest_neighbours_Å": {"C–H": 1.07, "C–N": 1.18, "C–S": 1.63, "Ni–N": 2.05}, "neighbours": {"Ni": "6 N (2 at 2.05, 2 at 2.07 and 2 at 2.10 Å) [NiN₆ octahedron, angles 86 to 94°]", "C1": "1 N at 1.18 Å and 1 S at 1.63 Å (N–C–S 178°)", "C2 and C10": "1 H at 1.08 Å and 2 N at 1.32 to 1.36 Å (N–C–N 111°)", "C3, C4, C7 and C13": "1 H at 1.07 to 1.08 Å, 1 C at 1.37 Å and 1 N at 1.37 Å (C–C–N 106 to 110°)", "C5 and C8": "2 H at 1.09 to 1.10 Å (105 to 108° apart), 1 N at 1.45 to 1.46 Å and 1 C at 1.50 Å (N–C–C 111 to 113°)", "C6 and C11": "1 H at 1.09 Å and 2 C (1 at 1.33 and 1 at 1.50 Å) (C–C–C 124 to 126°)", "C9 and C12": "2 H at 1.08 to 1.09 Å (117° apart) and 1 C at 1.33 Å", "N1": "1 C at 1.18 Å and 1 Ni at 2.05 Å (C–N–Ni 160°)", "N2 and N4": "2 C at 1.32 to 1.37 Å (106° apart) and 1 Ni at 2.07 to 2.10 Å", "N3 and N5": "3 C at 1.35 to 1.46 Å", "H1, H2, H3, H4, H5, H6, H7, H8, H9, H10, H11, H12, H13, H14, H15 and H16": "1 C at 1.07 to 1.10 Å", "S": "1 C at 1.63 Å"}, "lowest_mixture_of_other_formulas": [{"formula": "NH3", "space_group": "P2_13", "share_of_atoms": 0.451, "formation_energy_eV_per_atom": -0.365, "structure_is_from": "the Materials Project"}, {"formula": "C", "share_of_atoms": 0.366}, {"formula": "(NH4)2S", "space_group": "Fm-3m", "share_of_atoms": 0.155, "formation_energy_eV_per_atom": -0.377, "structure_is_from": "OQMD"}, {"formula": "NiS", "space_group": "P6_3/mmc", "share_of_atoms": 0.028, "formation_energy_eV_per_atom": -0.506}], "energy_above_that_mixture_meV_per_atom": 226}, "measured": ["Measured at an unlisted temperature: a = 8.839 Å, b = 9.539 Å, c = 10.515 Å, α = 70.22°, β = 65.29° and γ = 86.66° (Zheng and Jin, Acta Crystallographica E, 2012; COD 2233497). The relaxed volume is 7.2% smaller. In the measured cell, the relaxed fractional coordinates put every atom but H within 0.23 Å of its measured place, and every H within 0.39 Å. A measured place of H is often rough, above all where it was found with X-rays, which hardly see H and put it too near the atom that it is bonded to. One C atom's nearest N in the measured crystal lies at 1.15 Å, and in the relaxed one those two lie 1.18 Å apart. Either the calculation or the measurement may be at fault, since published coordinates are often much less sure than the cell."], "notes_on_the_results": {"notes": ["DFT reaches this structure both by itself and after a learned potential has taken the relaxation's first steps. No distortion of lower symmetry was looked for, except any that an order of spins or orbitals brings, so the crystal may be unstable against one.", "Its volume ends 7% smaller than in the measured structure from which it began. The calculation leaves out thermal and zero-point expansion.", "The strongest bonds, judged by their lengths, form separate NiC₂₆N₁₀H₃₂S₂ groups, and the shortest contact between those is H–H at 2.25 Å. Between atoms other than H it is C–N at 3.26 Å.", "The magnetic order is undecided, since the lowest states are too close to rank with confidence. The spins lie 8.4 Å or more apart and hardly couple, so they would be paramagnetic at all but the lowest temperatures.", "The band gap runs from the top of the valence bands at the zone-boundary point k = (0.5, 0.5, 0.5) in the majority spin to the bottom of the conduction bands at the zone-boundary point k = (0.5, 0.5, 0.5) in the other. The least direct gap within one spin lies at the zone-boundary point k = (0.5, 0.5, 0.5). Here k is in the reciprocal axes of the conventional cell."]}, "run_times": {"relaxation_and_ground_state": ["The learned potential PET-OMat, first guess at the structure, which DFT may not use (71 atoms): 77 s on 4 vCPUs (AMD EPYC).", "r²SCAN+rVV10 single point, 18 runs: from 8 s (71 atoms, 12 k-points, spin-polarised, light settings) to 2.0 min (71 atoms, 64 k-points, spin-polarised) on 16 vCPUs, summing to 7.8 min.", "r²SCAN+rVV10 relaxation, 6 runs (spin-polarised): from 13 s (71 atoms, 18 k-points, 2 steps) to 2.7 min (142 atoms, 32 k-points, 2 steps) on 16 vCPUs, summing to 11 min.", "r²SCAN+rVV10 single point with band energies, 2 runs (71 atoms, 64 k-points, spin-polarised): 82 s (bands at 52 k-points) and 1.8 min (bands at 68 k-points) on 16 vCPUs (Intel Xeon).", "Together these used 5.9 vCPU-hours."]}}